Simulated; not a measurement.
{"formula": "LaP7", "space_group": "P2_1/c", "property": "surface energy and band edges", "of": {"face": "(0 0 1)", "termination": "P, with P at 0.16 Å, P at 0.32 Å and P at 0.65 Å beneath it as cut"}, "method": {"name": "r²SCAN on a slab, with HSE06 for the band edges that are marked so", "program": "dft", "known_error": "In our tests on ten faces, ionisation energies were on average 0.4 eV off in HSE06 and 0.8 in r²SCAN, and up to 1.1 and 1.7 too low (MgO), and seven faces' affinities 0.3 and 0.4 eV off on average, and up to 0.9 and 1.2; the surface energy is untested."}, "notes": ["The band edges are the crystal's own, and leave out the face's states in the gap.", "The cut parts a slightly buckled plane of atoms, and a face that ends in the whole plane can have very different values.", "The cut breaks 9.7 La–P (3.19 to 3.27 Å) and 4.8 P–P (2.18 to 2.20 Å) bonds per nm², for the two new faces together.", "The slab is bare and stoichiometric. A learned potential (PET-OMat) chose its cut and starting positions, from which r²SCAN relaxed it, with its middle held. A reconstruction may have been missed."], "caution": "Some of these results are doubtful; see the notes after them.", "values": {"surface_energy_J_per_m2": 0.72, "ionisation_energy_eV": 5.64, "electron_affinity_eV": 4.59, "ionisation_energy_hse06_eV": 5.91, "electron_affinity_hse06_eV": 4.47, "gap_at_face_eV": 0.44, "filled_surface_states_above_valence_top_eV": 0.61, "tensile_surface_stress_averaged_over_directions_N_per_m": 1.2, "outer_atoms_move_out_from_slab_middle_A": {"P": -0.38}}, "structure": {"cell": {"a": 7.047, "b": 11.763, "c": 10.342, "beta": 129.55}, "sites": [["La", "4e", 0.1136, 0.1511, 0.2159], ["P", "4e", 0.1629, 0.0113, 0.5089], ["P", "4e", 0.2682, 0.6002, 0.6802], ["P", "4e", 0.2874, 0.7195, 0.2493], ["P", "4e", 0.2966, 0.6613, 0.0493], ["P", "4e", 0.3146, 0.0353, 0.9094], ["P", "4e", 0.3163, 0.189, 0.0286], ["P", "4e", 0.3621, 0.1136, 0.7375]], "relaxed_in": "r²SCAN", "starting_structure": "a calculated one from the Materials Project", "slab": {"atoms": 96, "thickness_A": 23.9, "surface_cell": {"a": 7.05, "b": 11.76, "gamma": 90.0}}}, "ground_state": {"method": "r²SCAN", "program": "dft", "energy_above_hull_meV_per_atom": 0, "magnetic_order": "none"}, "notes_on_the_results": {"notes": ["Relaxing forms new P–P bonds of 2.22 Å in place of severed ones.", "It moves P atoms by up to 1.1 Å, so the values are of a face that has rearranged, and may no longer end as it was cut.", "The remaining notes are on the crystal's structure and ground state.", "At its size, the gap in r²SCAN is typically 20 to 40% too narrow, by our tests, and can be under half the real one."]}, "run_times": {"this_property": ["The learned potential PET-OMat, first guess at the structure, which DFT may not use (32 atoms): 9 s on 4 vCPUs (AMD EPYC).", "The learned potential PET-OMat, screening and relaxations of candidate slabs, 4 runs (at most 128 atoms): from 2.6 min (1 face) to 11 min (13 faces) on 16 vCPUs (AMD EPYC), summing to 20 min.", "r²SCAN relaxation in a fixed cell, 8 runs (cell with vacuum): from 29 s (32 atoms, 9 k-points, 7 steps) to 2.1 min (64 atoms, 12 k-points, 8 steps) on 16 vCPUs (AMD EPYC), summing to 10 min.", "r²SCAN single point, 14 runs: from 11 s (32 atoms, 60 k-points) to 48 s (96 atoms, 8 k-points, cell with vacuum) on 16 vCPUs (AMD EPYC), summing to 6.0 min.", "r²SCAN single point (32 atoms, 9 k-points, cell with vacuum): 40 s on 4 vCPUs (AMD EPYC).", "r²SCAN single point with band energies, 5 runs: from 10 s (32 atoms, 24 k-points, bands at 1 k-point) to 1.7 min (96 atoms, 8 k-points, bands at 17 k-points, cell with vacuum) on 16 vCPUs (AMD EPYC), summing to 6.6 min.", "r²SCAN single point with band energies (32 atoms, 12 k-points, bands at 1 k-point): 16 s on 4 vCPUs (AMD EPYC).", "HSE06 single point with band energies (32 atoms, 24 k-points, bands at 3 k-points): 39 s on 32 vCPUs (AMD EPYC).", "HSE06 single point, 2 runs (64 atoms, 6 k-points, cell with vacuum): 67 to 70 min each on 32 vCPUs (AMD EPYC).", "HSE06 single point, 2 runs (cell with vacuum): 13 min (32 atoms, 9 k-points) and 54 min (64 atoms, 6 k-points) on 16 vCPUs (AMD EPYC).", "Together these used 103 vCPU-hours.", "These runs were for 4 cuts of its faces together."]}}